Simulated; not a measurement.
{"formula": "C4H7N5O", "space_group": "P-1", "property": "band gap", "method": {"name": "HSE06, without phonons or spin–orbit coupling, but for the values that name the coupling", "program": "dft", "known_error": ""}, "notes": ["HSE06's band edges were sought on its k-mesh, at points where the ground state's bands lie at or near their edges, and where its own levels pointed to a narrower gap. So a place that symmetry doesn't fix is usually taken from those bands, and is only rough.", "Coordinates of k are in the reciprocal axes of the conventional cell."], "values": {"band_gap_eV": 3.85, "gap_type": "indirect", "valence_top_at": "zone-boundary point k = (0, 0.5, 0.5)", "conduction_bottom_at": "zone-boundary point k = (0.5, 0.5, 0)", "least_direct_gap_eV": 4.18, "least_direct_gap_at": "near k = (0.15, 0.18, −0.08)", "band_gap_with_spin_orbit_eV": 3.85}, "structure": {"cell": {"a": 5.119, "b": 7.58, "c": 8.38, "alpha": 67.45, "beta": 86.64, "gamma": 71.29}, "sites": [["C", "2i", 0.0284, 0.1299, 0.1244], ["C", "2i", 0.1089, 0.215, 0.4998], ["C", "2i", 0.2201, 0.6877, 0.9127], ["C", "2i", 0.2299, 0.7797, 0.3415], ["H", "2i", 0.1902, 0.5663, 0.0267], ["H", "2i", 0.2368, 0.4289, 0.3247], ["H", "2i", 0.2525, 0.6424, 0.8024], ["H", "2i", 0.4026, 0.7223, 0.9354], ["H", "2i", 0.3868, 0.4072, 0.6524], ["H", "2i", 0.4541, 0.1874, 0.3684], ["H", "2i", 0.4801, 0.1735, 0.8311], ["O", "2i", 0.2204, 0.1156, 0.0308], ["N", "2i", 0.03, 0.9677, 0.2747], ["N", "2i", 0.1463, 0.6634, 0.4839], ["N", "2i", 0.1922, 0.0309, 0.6207], ["N", "2i", 0.2572, 0.2812, 0.3632], ["N", "2i", 0.4649, 0.7226, 0.2705]], "relaxed_in": "r²SCAN+rVV10", "starting_structure": "a measured one from the Crystallography Open Database"}, "ground_state": {"method": "r²SCAN+rVV10", "program": "dft", "energy_above_hull_meV_per_atom": 131, "band_gap_eV": 2.91, "magnetic_order": "none"}, "notes_on_the_results": {"notes": ["Spin–orbit coupling doesn't change the gap in r²SCAN on this structure, and so is taken not to change HSE06's."]}, "run_times": {"this_property": ["HSE06 single point with band energies (34 atoms, 45 k-points, bands at 8 k-points): 24 s on 16 vCPUs (AMD EPYC).", "r²SCAN single point, 2 runs (34 atoms): 5 s (36 k-points) and 13 s (160 k-points) on 16 vCPUs (AMD EPYC).", "r²SCAN single point with band energies, 3 runs (34 atoms, 36 k-points): from 7 s (bands at 30 k-points) to 11 s (bands at 156 k-points) on 16 vCPUs (AMD EPYC), summing to 27 s.", "r²SCAN+SOC single point with band energies (34 atoms, 36 k-points, with a search for the band edges over many further k-points): 12 s on 16 vCPUs (AMD EPYC).", "Together these used 22 vCPU-minutes.", "Of these, the runs added for a study of the band edges with spin–orbit coupling (methods run: r²SCAN, r²SCAN+SOC) used 15 vCPU-minutes.", "A calculation may also rest on runs that weren't added for it."]}}